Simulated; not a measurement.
{"formula": "CaSc2O4", "space_group": "Cmcm", "property": "point defect", "of": {"defect": "La on Ca's site"}, "method": {"name": "HSE06 supercell at one k-point, with the atoms held where r²SCAN left them after a search in PBEsol, and corrected for its size", "program": "VASP 6.6.1, with our DFT code for the band gap and the permittivities, and pydefect 0.10.1 for the correction"}, "notes": ["Charges from +1 to −1 were calculated, in a supercell of 98 atoms whose images lie 10.3 Å apart. There, at one mean-value k-point, away from Γ, VASP relaxed ten defect structures with PBEsol, and then, with r²SCAN, the best at each charge that the defect held. A relaxation stops, often at its first step in the second functional, once it is predicted to gain under 4 meV more in the first or 8 meV in the second, and that gain is counted. One that runs out of steps may have up to 50 meV left. The size correction (after Kumagai and Oba) uses a static permittivity of 18 to 23 by axis.", "Only the nearest neighbours are listed, so longer bonds may be left out.", "The remaining notes are on the crystal's structure and ground state.", "The gap in r²SCAN is typically 20 to 30% too narrow, by our tests."], "caution": "Some of these results are doubtful; see the notes after them.", "structure": {"cell": {"a": 3.111, "b": 10.277, "c": 10.363}, "sites": [["Ca", "4c", 0, 0.1121, 0.25], ["Sc", "8f", 0, 0.3663, 0.0724], ["O", "4a", 0, 0, 0], ["O", "4c", 0, 0.4505, 0.25], ["O", "8f", 0, 0.2657, 0.61]], "relaxed_in": "r²SCAN", "starting_structure": "a calculated one from the Alexandria database"}, "values": {"host_band_gap_eV": 4.49, "stable_charges": [1, 0], "further_charges_may_be_stable": true, "transition_levels": [{"charges": "+1/0", "above_valence_band_eV": 4.46, "below_conduction_band_eV": 0.03, "kind": "shallow donor"}]}, "ground_state": {"method": "r²SCAN", "program": "our DFT code", "energy_above_hull_meV_per_atom": 16, "magnetic_order": "none"}, "notes_on_the_results": {"notes": ["VASP then ran HSE06 on two of the defect's structures and on the perfect cell, with the atoms held. Those are the states that were stable in r²SCAN or might become so, with any other spin that lay lowest in PBEsol but that neither of the two could hold, and the hybrid hasn't tested any other charge. The valence-band top is the perfect cell's highest level, moved by r²SCAN's step from its k-point to the true top, and the gap of 4.5 eV is HSE06's by our DFT code.", "As the Fermi level rises through the gap, the defect's charge goes from +1 to 0. (+1/0) is shallow: no deeper state of its electron was found, and a hydrogen-like model with a calculated band mass of 0.88 free-electron masses binds it by roughly 0.029 eV. No negative state was found to be stable in the gap (but no starting structure put a second electron into the first one's distortion).", "Counting from the valence-band top, the study from r²SCAN's energies, in the same gap, has (+1/0) at 4.31 eV. That study's energy at a charge of 0 isn't plain r²SCAN's, whose self-interaction tends to spread a carrier. The trapped electron's energy is taken from its orbital, as calculated in the same structure without that carrier. Not all of that study's levels are settled.", "At a charge of +1, it has 8 O at 2.34 to 2.78 Å, where Ca had 8 O at 2.28 to 2.84 Å.", "Where La has a partly filled d or f shell, its levels are less sure, since its structures and spins come from semilocal functionals, and a hybrid too can misplace such a shell. At a charge of −1 the extra electrons spread widely from each of the search's usual starting structures that settled in PBEsol, whose conduction band lies too low. So four distorted starting structures were relaxed again at a k-point where that band lies 0.37 eV higher. None gave a settled structure with those electrons localised in the gap. A DX centre isn't ruled out.", "A shallow level's depth isn't the hybrid's own, since the model takes its mass and permittivity from the study in r²SCAN. HSE06 often makes so wide a gap too narrow, by a few tenths of an eV or, in the widest, by over 2 eV, so levels may lie further from one edge or both than is given, and one just inside the true gap may be missed.", "The remaining notes are on the crystal's structure and ground state.", "The crystal lies 16 meV per atom above another structure of this formula, a measured one (COD 1528585) in space group Pnma."], "on_the_method": {"known_error": "Twenty donors' levels were 0.13 eV from measured ones on average, but the eight deeper than 0.1 eV were 0.3 off and the worst 1.2."}}, "run_times": {"this_property": ["Our DFT code, r²SCAN single point (14 atoms, 80 k-points): 13 s on 4 vCPUs (AMD EPYC).", "Our DFT code, HSE06 single point (14 atoms, 48 k-points): 42 s on 16 vCPUs (AMD EPYC).", "Our DFT code, r²SCAN single point with band energies (14 atoms, 108 k-points, bands at 4 k-points): 12 s on 4 vCPUs (AMD EPYC).", "Our DFT code, r²SCAN DFPT Γ-point phonons, permittivity and Born charges with their ground state (14 atoms, 80 k-points, further k-points of its own for the field's response): 26 s on 16 vCPUs (AMD EPYC).", "pydefect, finite-size charge corrections, 15 runs: 2 to 3 s each on 4 vCPUs (AMD EPYC), summing to 40 s.", "Its runs, timed or not, include those on the perfect crystal, and the semilocal search for the defect's structures."]}}